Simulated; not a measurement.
{"formula": "Sc2Mg3Ag4", "space_group": "P-3m1", "property": "orbital make-up of the electronic states", "method": {"name": "r²SCAN, with Löwdin's projections of the states", "program": "our DFT code", "known_error": "In our tests on 61 crystals, our DFT code and VASP agreed within 0.05 eV on a centre and 1 point on a share nine times in ten, but another choice of orbitals often changes a share by 10 to 60% of itself, and typically moves a centre by 0.1 eV, or by 0.3 for an early metal's d and 0.7 for a metal's p."}, "notes": ["Our DFT code projects the states on free atoms' orbitals, made orthogonal by Löwdin's method, and our own script averages over energy, so counts and shares are approximate.", "A shell's centre is the mean energy of the middle 80% of its filled states, over all its element's atoms, and its marks are the means around their 10% and 90% points. Its count includes its share of the bonds, so a formally empty shell has one too.", "Energies are from the Fermi level, and states are counted down to −12 eV, or −17 for Sc 3d. A shell may have gaps between its marks, so its centre is a mean and needn't be a level. Weight in a distant band can pull a mark far out, and the centre too.", "Densities of states are of both spins, and are converged to about 5%, except beside narrow peaks and in dips. Those at the Fermi level are averaged over about 0.1 eV, so beside a steep edge they take in its tail.", "The d shell of Sc is wide enough to take in part of the neighbours' states, so its weight in the filled states and at the Fermi level can be too high."], "caution": "Some of these results are doubtful; see the notes after them.", "values": {"filled_shells": {"Sc 3d": {"electrons_per_atom": 2.0, "centre_eV": -1.62, "lower_mark_eV": -5.4, "upper_mark_eV": -0.2}, "Ag 4d": {"electrons_per_atom": 9.8, "centre_eV": -5.3, "lower_mark_eV": -5.8, "upper_mark_eV": -4.6}}, "states_at_the_fermi_level_per_eV_per_atom": 0.57, "mean_states_per_eV_per_atom_in_ranges_from_the_fermi_level": {"−1.5 to 0 eV": 0.46, "−0.3 to 0 eV": 0.5, "0 to 0.3 eV": 0.55, "0 to 1.5 eV": 0.6}, "shares_at_the_fermi_level_percent": {"Sc 3d": 55, "Ag 4d": 5, "the rest": 40}, "states_at_the_fermi_level_per_eV_per_atom_of_its_element": {"Sc 3d": 1.42, "Ag 4d": 0.058}}, "structure": {"cell": {"a": 4.749, "c": 8.908}, "sites": [["Sc", "2d", "1/3", "2/3", 0.2134], ["Mg", "1a", 0, 0, 0], ["Mg", "2d", "1/3", "2/3", 0.5757], ["Ag", "2c", 0, 0, 0.342], ["Ag", "2d", "1/3", "2/3", 0.8935]], "relaxed_in": "r²SCAN", "starting_structure": "a calculated one from the Alexandria database"}, "ground_state": {"method": "r²SCAN", "program": "our DFT code", "energy_above_hull_meV_per_atom": 30, "magnetic_order": "none"}, "notes_on_the_results": {"notes": ["Within 1.5 eV of the Fermi level the density of states, per eV and atom and averaged over about 0.1 eV, is highest (1.05) at the upper end of that range. Within 1.5 eV of the Fermi level it is lowest (0.34) at the lower end of that range.", "The rest of the states lies in shells that aren't named, such as most elements' outer s, or in no orbital, as between the atoms. At the Fermi level it is so large that the named shells are a poor description. Most metals' empty p shells aren't projected on, so their neighbours' counts and shares take in part of that weight."]}, "run_times": {"this_property": ["Our DFT code, r²SCAN single point with density of states (9 atoms, 324 k-points, 2,048-point k-mesh for the density of states): 16 s on 16 vCPUs (AMD EPYC)."]}}